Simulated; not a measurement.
{"formula": "ScMg2Au8", "space_group": "C2/m", "property": "relaxed structure and formation energy", "method": {"name": "r²SCAN", "program": "our DFT code", "known_error": "On alloys and other crystals with few anions or none in our tests, it missed measured formation enthalpies by 0.05 eV per atom and volumes by 1.5% on average. Its competing phases and elements may have used any of our builds. Put on one zero, their energies agreed within 0.13 meV per atom in nine of ten, but about one magnetic run in fifty ended in another state."}, "notes": ["A learned potential took the relaxation's first steps, and DFT finished it. No distortion of lower symmetry was looked for, except any that an order of spins or orbitals brings, so the crystal may be unstable against one.", "The values with spin–orbit coupling rest on a further run, with no atom moved. All the others leave it out. In our tests on six compounds, our DFT code and VASP differed by 0.01 eV per atom on average in the coupling's effect on the formation energy.", "The hull is built from a list of measured and predicted phases of these elements, in the same method. Most of those were relaxed by a learned potential and then loosely by DFT, which in a few left the potential's cell as it was.", "In our tests the cohesive energies of 22 transition metals missed by 0.4 eV per atom on average, and a compound carries its elements' errors in proportion.", "The states at the Fermi level are averaged over about 0.1 eV.", "A label such as Au1 counts that element's sites, in the structure's order.", "The formation energy is relative to hcp Sc (ferromagnetic in r²SCAN, unlike the real metal; the moments lower that metal by about 40 meV per Sc atom), hcp Mg and fcc Au.", "Our list of phases has no other structure of this formula, so none was compared."], "structure": {"cell": {"a": 14.788, "b": 4.11, "c": 6.642, "beta": 106.96}, "sites": [["Sc", "2a", 0, 0, 0], ["Mg", "4i", 0.2785, 0, 0.3457], ["Au", "4i", 0.1018, 0, 0.4525], ["Au", "4i", 0.1786, 0, 0.9082], ["Au", "4i", 0.3587, 0, 0.8079], ["Au", "4i", 0.4588, 0, 0.2719]], "relaxed_in": "r²SCAN", "before_relaxation": {"source": "a calculated one from the Alexandria database", "space_group": "C2/m", "cell": {"a": 14.908, "b": 4.175, "c": 6.67, "beta": 106.94}, "sites": [["Sc", "2a", 0, 0, 0], ["Mg", "4i", 0.2784, 0, 0.3454], ["Au", "4i", 0.1015, 0, 0.4527], ["Au", "4i", 0.1787, 0, 0.9081], ["Au", "4i", 0.3585, 0, 0.8081], ["Au", "4i", 0.4592, 0, 0.2713]]}}, "values": {"formation_energy_eV_per_atom": -0.51, "energy_above_hull_meV_per_atom": 25, "cohesive_energy_eV_per_atom": 3.68, "band_gap_eV": 0.0, "states_at_fermi_level_per_eV_per_atom": 0.29, "unenhanced_sommerfeld_coefficient_mJ_per_K2_per_mol_of_atoms": 0.67, "density_g_per_cm3": 14.36, "volume_Å3_per_atom": 17.55, "magnetic_order": "none", "formation_energy_with_spin_orbit_eV_per_atom": -0.521, "band_gap_with_spin_orbit_eV": 0.0, "states_at_fermi_level_with_spin_orbit_per_eV_per_atom": 0.29, "dimensions_of_bonding": 3, "is_polar": false, "nearest_neighbours_Å": {"Mg–Au": 2.79, "Au–Au": 2.85, "Sc–Au": 2.88}, "neighbours": {"Sc": "12 Au (2 at 2.88, 4 at 2.91 and 6 at 2.94 Å) [cuboctahedron]", "Mg": "10 Au at 2.79 to 2.95 Å and 2 Mg at 3.18 Å [cuboctahedron]", "Au1": "3 Mg (2 at 2.79 and 1 at 2.90 Å), 8 Au at 2.85 to 3.25 Å and 1 Sc at 2.94 Å [cuboctahedron]", "Au2": "3 Mg (2 at 2.84 and 1 at 2.85 Å), 1 Sc at 2.88 Å and 8 Au at 2.89 to 2.95 Å [cuboctahedron]", "Au3": "7 Au at 2.85 to 3.00 Å, 3 Mg (2 at 2.86 and 1 at 2.95 Å) and 2 Sc at 2.94 Å [cuboctahedron]", "Au4": "1 Mg at 2.85 Å, 9 Au at 2.89 to 3.06 Å and 2 Sc at 2.91 Å [cuboctahedron]"}, "lowest_mixture_of_other_formulas": [{"formula": "MgAu3", "space_group": "Cmcm", "share_of_atoms": 0.727, "formation_energy_eV_per_atom": -0.408, "structure_is_from": "the Materials Project"}, {"formula": "ScAu2", "space_group": "I4/mmm", "share_of_atoms": 0.273, "formation_energy_eV_per_atom": -0.874, "structure_is_from": "the Materials Project"}], "energy_above_that_mixture_meV_per_atom": 25}, "repeats": [{"of": "relaxation and ground state", "report": ["VASP relaxed ScMg₂Au₈ again in r²SCAN, from our DFT code's structure but with its own starting spins, with VASP's own PAW files and energies of the elements. Our DFT code's values are in brackets.", "It has space group C2/m, with a = 14.746 Å (14.788 Å), b = 4.115 Å (4.110 Å), c = 6.659 Å (6.642 Å), β = 107.33° (106.96°), and no atom shifted by more than 0.009 Å within the cell.", "Formation energy: −0.510 eV per atom (−0.510).", "Volume: 17.53 Å³ per atom (17.55).", "Gap: 0.00 eV (0.00)."], "run_times": {"this_calculation": ["The learned potential PET-OMat, finite-difference Hessian to precondition DFT's relaxation, 2 runs (11 atoms): 8 to 9 s each on 4 vCPUs (Intel Xeon)."]}}], "notes_on_the_results": {"notes": ["No lower state came from starting with parallel spins."]}, "run_times": {"relaxation_and_ground_state": ["The learned potential PET-MAD, first guess at the structure, which DFT may not use (11 atoms): 20 s on 4 vCPUs (Intel Xeon).", "Our DFT code, r²SCAN single point, 2 runs (11 atoms): 10 s (60 k-points, spin-polarised) and 11 s (200 k-points, light settings) on 4 vCPUs (AMD EPYC).", "Our DFT code, r²SCAN single point, 3 runs (11 atoms): from 6 s (200 k-points, spin-polarised, light settings) to 16 s (450 k-points) on 16 vCPUs, summing to 31 s.", "Our DFT code, r²SCAN relaxation, 2 runs (11 atoms): 9 s (200 k-points, 5 steps) and 19 s (450 k-points, 4 steps) on 16 vCPUs (AMD EPYC).", "Our DFT code, r²SCAN single point with band energies (11 atoms, 240 k-points, bands at 333 k-points): 16 s on 16 vCPUs (AMD EPYC).", "Our DFT code, r²SCAN single point with density of states (11 atoms, 135 k-points, 1,080-point k-mesh for the density of states): 14 s on 16 vCPUs (AMD EPYC).", "Our DFT code, r²SCAN+SOC single point with density of states (11 atoms, 135 k-points, 1,080-point k-mesh for the density of states): 60 s on 16 vCPUs (AMD EPYC).", "Together these used 42 vCPU-minutes."]}}